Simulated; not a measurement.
{"formula": "Li2PuF8", "space_group": "I4/mmm", "property": "magnetic ground state among collinear orders", "method": {"name": "r²SCAN+U (U = 1 eV on Pu)", "program": "dft", "known_error": "Our tests don't give its error for the magnetic order of a compound of Np or Pu, and it can choose the wrong order, or give one to a crystal that really has none."}, "notes": ["The moments are spins alone, and a site's is that within a sphere whose radius is about 0.4 of its atom's shortest bond.", "The values with spin–orbit coupling rest on a further run, with no atom moved and the spins started along c. All the others leave it out. A small change in an actinide's spin doesn't show that the coupling matters little.", "The moments on plutonium are the spins alone, without the orbital moment, which opposes the spin and is usually as large or larger. The real moments on plutonium, and their order, may be quite different, or they may vanish."], "caution": "Some of these results are doubtful; see the notes after them.", "values": {"magnetic_order": "ferromagnetic", "kind_of_order_is_decided_in_this_method": false, "net_moment_μB_per_formula_unit": 2.0, "magnetisation_T": 0.17, "site_moments_μB": {"Pu": 2.08, "F": -0.05}, "with_spin_orbit": {"sizes_of_spin_moments_μB": {"Pu": 1.93}, "net_spin_moment_μB_per_formula_unit": 1.92}, "without_it_on_the_same_k_points": {"sizes_of_spin_moments_μB": {"Pu": 2.08}, "net_spin_moment_μB_per_formula_unit": 2.0}, "list_of_orders": [{"order": "parallel spins", "energy_meV_per_magnetic_atom": 0}, {"order": "spins opposed in all of the Pu–Pu pairs at 5.15 Å and half at 6.21 Å", "energy_meV_per_magnetic_atom": 0.1}, {"order": "spins opposed in half of the Pu–Pu pairs at 5.15 Å and half at 6.21 Å", "energy_meV_per_magnetic_atom": 0.2}, {"order": "spins opposed in none of the Pu–Pu pairs at 5.15 Å and all at 6.21 Å", "energy_meV_per_magnetic_atom": 1.1}]}, "structure": {"cell": {"a": 5.149, "c": 10.052}, "sites": [["Li", "4d", 0, 0.5, 0.25], ["Pu", "2a", 0, 0, 0], ["F", "16m", 0.2336, 0.2336, 0.124]], "relaxed_in": "r²SCAN+U (U = 1 eV on Pu)", "starting_structure": "a guess, made by putting other elements into a structure that a learned potential had relaxed, and scaling its cell"}, "ground_state": {"method": "r²SCAN+U", "program": "dft", "energy_above_hull_meV_per_atom": 116}, "notes_on_the_results": {"notes": ["By their coarse meshes of k-points, the list's energies can be several meV off.", "The magnetic order is undecided, since the lowest states are too close to rank with confidence. One of them has opposed spins and no net moment, and the values are for another.", "This is the lowest state found from nine collinear starts. The list's distances and energies, per Pu, are from rougher runs with fewer k-points, on the structure relaxed from parallel spins. With the full k-points, and relaxed only where that promised a gain, the best other state lies 0.1 meV per Pu higher. The gap depends on the order: in r²SCAN+U and on the same k-points, another state, with opposed spins and no net moment, has a gap that is 0.13 eV wider. The list leaves out the state without moments, which lies at +1707.", "An order of the f orbitals shifts atoms by up to 0.04 Å, which is averaged out in the structure that is given.", "The electrons with a U may settle in several states, and this is the lowest that a search found in this cell. The orbitals with a U have less symmetry than the starting structure, and the atoms were free to follow. A run that starts from free atoms' orbitals, with high parallel spins, ends instead in a metal. That lies 27 meV per atom above the lowest state that a search of the orbitals finds, with both on a starting guess that a learned potential had relaxed and DFT hadn't."]}}